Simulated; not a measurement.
{"formula": "SrCu2GeSe4", "space_group": "I222", "property": "piezoelectric response", "method": {"name": "r²SCAN, from the Berry phases and stresses of strained cells, the Born charges and the vibrations at Γ, at 0 K", "program": "dft", "known_error": "In our tests of r²SCAN on three crystals like wurtzite, d₃₃ was 2 to 20% from the measured one, and a soft crystal's coefficients, or those whose electrons' and atoms' parts largely cancel, can be much further off."}, "notes": ["The remaining notes are on the crystal's structure and ground state.", "r²SCAN puts Cu's and Ag's filled d levels too high, so such a compound's gap is typically 0.6 to 1.1 eV too narrow, and can close."], "values": {"largest_longitudinal_e_C_per_m2": null, "largest_longitudinal_d_pC_per_N": null, "largest_shear_d_pC_per_N": null, "size_of_hydrostatic_d_pC_per_N": null, "largest_longitudinal_g_mV_m_per_N": null, "largest_thickness_coupling_k2_percent": null, "largest_shear_thickness_coupling_k2_percent": null, "largest_clamped_film_e31f_C_per_m2": null, "largest_harvesting_figure_GPa": null, "e_C_per_m2": null, "d_pC_per_N": null}, "structure": {"cell": {"a": 6.567, "b": 7.32, "c": 8.049}, "sites": [["Sr", "2a", 0, 0, 0], ["Cu", "4j", 0, 0.5, 0.1637], ["Ge", "2c", 0, 0, 0.5], ["Se", "8k", 0.2125, 0.1836, 0.6707]], "relaxed_in": "r²SCAN", "starting_structure": "a calculated one from the Alexandria database"}, "ground_state": {"method": "r²SCAN", "program": "dft", "energy_above_hull_meV_per_atom": 58, "magnetic_order": "none"}, "notes_on_the_results": {"notes": ["No reliable coefficients were found. A vibration at Γ is imaginary, at 37i cm⁻¹, so in r²SCAN the crystal would distort, unless zero-point motion or heat holds it. The response to a strain is given only at a minimum. That vibration's kinetic energy is 93% Cu. Moving the atoms along the vibration at 37i cm⁻¹ would lower the space group to C2.", "Its numbers would have been too unsure to count in any case. In r²SCAN the gap is only 0.10 eV, just under our limit of 0.1 eV, below which the response to a field may not be converged.", "The remaining notes are on the crystal's structure and ground state.", "Another structure of this formula, one from the Materials Project in space group Ama2, lies 47 meV per atom below the crystal."]}, "run_times": {"this_property": ["r²SCAN DFPT Γ-point phonons, permittivity and Born charges with their ground state (8 atoms, 6×6×6 k-mesh, further k-points of its own for the field's response): 74 s on 16 vCPUs (AMD EPYC).", "r²SCAN DFPT Γ-point phonons with their ground state (8 atoms, 768 k-points): 1.8 min on 16 vCPUs (AMD EPYC).", "Together these used 48 vCPU-minutes."]}}